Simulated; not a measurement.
{"series": "Loss of NSi2H6 from MMe2(NSi2H6) as a radical, in the gas", "what_changes": "the central atom, M", "about": "These values are gathered from the members' own records, and the series may have further members that aren't given here. A pair of members is compared in the methods that have both. The methods disagree on it if two put it in opposite orders, each by more than any stated margin, and it's otherwise too close to tell if one is within that margin. Signs are counted likewise. A percentage is null where the mean size is within the margin. Agreement between methods doesn't show that they're right.", "quantities": [{"quantity": "the reaction's enthalpy at 298 K, in kJ/mol", "methods_and_checks": ["Single points, in Gaussian bases, on PBE0-D3(BJ) structures, with shared vibrational and spin–orbit terms. CCSD(T) is in a triple-zeta basis, with MP2's correction to quadruple zeta. A member may never have been made. The check that follows covers only the members that are marked as within it. On 36 measured main-group bond enthalpies (nearly all to H, halogens or alkyls, and none of them to Ga or In), ωB97M-V is off by a mean of 10 kJ/mol (3.1%), and passes the marks that were set beforehand."], "members": [{"member": "BMe2(NSi2H6)", "ωB97M-V": 569.0, "PBE0-D3(BJ)": 546.1, "r²SCAN-D4": 524.0, "ωB97M(2)": 572.8, "CCSD(T)": 567.8}, {"member": "AlMe2(NSi2H6)", "ωB97M-V": 491.7, "PBE0-D3(BJ)": 462.6, "r²SCAN-D4": 454.3, "ωB97M(2)": 491.9, "CCSD(T)": 490.6}, {"member": "GaMe2(NSi2H6)", "ωB97M-V": 418.6, "PBE0-D3(BJ)": 405.7, "r²SCAN-D4": 394.5, "ωB97M(2)": 430.4, "CCSD(T)": 433.0}, {"member": "InMe2(NSi2H6)", "ωB97M-V": 362.8, "PBE0-D3(BJ)": 347.4, "r²SCAN-D4": 334.5, "ωB97M(2)": 371.3, "CCSD(T)": 371.0}], "agreement": {"margin": 4.0, "all methods": {"on_each_member's_sign": {"agree": 4, "disagree": 0}, "on_each_pair's_order": {"agree": 6, "disagree": 0}}, "PBE0-D3(BJ) against ωB97M-V": {"on_each_member's_sign": {"agree": 4, "disagree": 0}, "on_each_pair's_order": {"agree": 6, "disagree": 0}, "mean_difference": -20.1, "mean_absolute_difference_as_percent_of_the_mean_size": 4.4, "mean_absolute_difference_in_changes_between_members_as_percent_of_their_mean_size": 8.1}, "r²SCAN-D4 against ωB97M-V": {"on_each_member's_sign": {"agree": 4, "disagree": 0}, "on_each_pair's_order": {"agree": 6, "disagree": 0}, "mean_difference": -33.7, "mean_absolute_difference_as_percent_of_the_mean_size": 7.3, "mean_absolute_difference_in_changes_between_members_as_percent_of_their_mean_size": 10.4}, "ωB97M(2) against ωB97M-V": {"on_each_member's_sign": {"agree": 4, "disagree": 0}, "on_each_pair's_order": {"agree": 6, "disagree": 0}, "mean_difference": 6.07, "mean_absolute_difference_as_percent_of_the_mean_size": 1.3, "mean_absolute_difference_in_changes_between_members_as_percent_of_their_mean_size": 5.7}, "CCSD(T) against ωB97M-V": {"on_each_member's_sign": {"agree": 4, "disagree": 0}, "on_each_pair's_order": {"agree": 6, "disagree": 0}, "mean_difference": 5.07, "mean_absolute_difference_as_percent_of_the_mean_size": 1.4, "mean_absolute_difference_in_changes_between_members_as_percent_of_their_mean_size": 8.1}}}, {"quantity": "the length of the bond that breaks, in Å", "methods_and_checks": ["Relaxed in PBE0-D3(BJ), in the DFT code. On 33 measured gas-phase bond lengths, PBE0-D3(BJ) is off by a mean of 0.009 Å (0.5%), and passes the marks that were set beforehand."], "members": [{"member": "BMe2(NSi2H6)", "PBE0-D3(BJ)": 1.434}, {"member": "AlMe2(NSi2H6)", "PBE0-D3(BJ)": 1.808}, {"member": "GaMe2(NSi2H6)", "PBE0-D3(BJ)": 1.865}, {"member": "InMe2(NSi2H6)", "PBE0-D3(BJ)": 2.094}]}]}